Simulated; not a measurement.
{"formula": "BaZnGaF7", "space_group": "P2_1/c", "property": "orbital make-up of the electronic states", "method": {"name": "r²SCAN, with Löwdin's projections of the states", "program": "our DFT code", "known_error": "In our tests on 61 crystals, our DFT code and VASP agreed within 0.05 eV on a centre and 1 point on a share nine times in ten, but another choice of orbitals often changes a share by 10 to 60% of itself, and typically moves a centre by 0.1 eV, or by 0.3 for an early metal's d and 0.7 for a metal's p."}, "notes": ["Our DFT code projects the states on free atoms' orbitals, made orthogonal by Löwdin's method, and our own script averages over energy, so counts and shares are approximate.", "A shell's centre is the mean energy of the middle 80% of its filled states, over all its element's atoms, and its marks are the means around their 10% and 90% points. Its count includes its share of the bonds, so a formally empty shell has one too.", "What a shell has below the lowest energy that is counted, as in the 2s bands of N, O and F, is left out, so its count can be short.", "In our tests against measurement (in arXiv:1505.05245 and arXiv:2007.11150), r²SCAN put the d states of Zn and Cd 1.6 to 3.2 eV too high.", "Energies are from the valence-band top, and states are counted down to −12 eV, or −17 for Ba 5p, Zn 3d and Ga 4s. A shell may have gaps between its marks, so its centre is a mean and needn't be a level. Weight in a distant band can pull a mark far out, and the centre too.", "The shares of the highest filled and the lowest empty state are means over any states that are degenerate with them. Those within 0.3 eV can differ, since a flatter band nearby can outweigh that state.", "The empty d shell of Ba is projected on for the shares, and not for the counts.", "The d shell of Ba is wide enough to take in part of the neighbours' states, so its weight in the filled states can be too high.", "These states are calculated without spin–orbit coupling, which would split Ba 5p.", "The remaining notes are on the crystal's structure and ground state.", "The gap of a halide in r²SCAN is typically 25 to 35% too narrow, by our tests."], "caution": "Some of these results are doubtful; see the notes after them.", "structure": {"cell": {"a": 5.381, "b": 10.792, "c": 9.053, "beta": 94.91}, "sites": [["Ba", "4e", 0.2221, 0.1682, 0.0406], ["Zn", "4e", 0.1825, 0.5631, 0.1145], ["Ga", "4e", 0.31, 0.6204, 0.7388], ["F", "4e", 0.0152, 0.5209, 0.7254], ["F", "4e", 0.1106, 0.7329, 0.2096], ["F", "4e", 0.1509, 0.095, 0.5018], ["F", "4e", 0.2886, 0.5919, 0.5304], ["F", "4e", 0.3327, 0.6511, 0.9431], ["F", "4e", 0.4007, 0.2112, 0.7798], ["F", "4e", 0.4997, 0.5294, 0.2376]], "relaxed_in": "r²SCAN", "starting_structure": "a measured one from the Crystallography Open Database"}, "values": {"filled_shells": {"Ba 5p": {"electrons_per_atom": 5.9, "centre_eV": -9.1, "lower_mark_eV": -9.2, "upper_mark_eV": -8.0}, "Zn 3d": {"electrons_per_atom": 10.0, "centre_eV": -2.57, "lower_mark_eV": -4.1, "upper_mark_eV": -0.5}, "Ga 4s": {"electrons_per_atom": 0.4, "centre_eV": -5.78, "lower_mark_eV": -6.0, "upper_mark_eV": -4.2}, "Ga 4p": {"electrons_per_atom": 0.6, "centre_eV": -3.77, "lower_mark_eV": -5.4, "upper_mark_eV": -2.2}, "F 2p": {"electrons_per_atom": 5.7, "centre_eV": -2.29, "lower_mark_eV": -4.4, "upper_mark_eV": -0.9}}, "shares_within_0.3_eV_of_the_valence_band_top_percent": {"F 2p": 62, "Zn 3d": 35, "Ba 5d": 1, "the rest": 1}, "shares_within_0.3_eV_of_the_conduction_band_bottom_percent": {"Ga 4s": 19, "F 2p": 8, "Ga 4p": 1, "the rest": 71}, "shares_of_the_highest_filled_state_percent": {"F 2p": 61, "Zn 3d": 38, "the rest": 1}, "shares_of_the_lowest_empty_state_percent": {"Ga 4s": 19, "F 2p": 6, "the rest": 74}}, "ground_state": {"method": "r²SCAN", "program": "our DFT code", "energy_above_hull_meV_per_atom": 0, "magnetic_order": "none"}, "notes_on_the_results": {"notes": ["The highest energy at which Ba 5p holds most of the states is −8.93 eV, and the next band begins 2.80 eV above that.", "The rest of the states lies in shells that aren't named, such as most elements' outer s, or in no orbital, as between the atoms. At the conduction-band bottom it is so large that the named shells are a poor description. Most metals' empty p shells aren't projected on, so their neighbours' counts and shares take in part of that weight."]}, "run_times": {"this_property": ["Our DFT code, r²SCAN single point with density of states, 2 runs (40 atoms, 45 k-points, 396-point k-mesh for the density of states): 1.8 to 1.9 min each on 16 vCPUs (AMD EPYC).", "Of these, the runs added for the analysis of the shells (methods run: r²SCAN) used 31 vCPU-minutes.", "Of these, the runs added for the analysis of the band edges (methods run: r²SCAN) used 29 vCPU-minutes.", "A calculation may also rest on runs that weren't added for it."]}}